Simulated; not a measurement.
{"formula": "TmMnO3", "space_group": "Pnma", "property": "band gap", "method": {"name": "HSE06, without phonons or spin–orbit coupling", "program": "our DFT code", "known_error": "In our tests on 44 magnetic insulators of 3d metals, HSE06 missed the measured gap, mostly an edge of absorption, by 0.7 eV on average, and was usually too wide."}, "notes": ["The least direct gap is taken within one spin.", "HSE06's band edges were sought on its k-mesh, at points where the ground state's bands lie at or near their edges, and where its own levels pointed to a narrower gap. So a place that symmetry doesn't fix is usually taken from those bands, and is only rough.", "Real 4f levels can lie within the gap, and absorb light below it.", "HSE06 can hold up moments and open a false gap in a compound that is really a metal, as many with one d electron or a mixed valence are.", "Coordinates of k are in the reciprocal axes of the conventional cell.", "The remaining notes are on the crystal's structure and ground state.", "A real form can lie above another if it is made at high pressure or temperature. DFT can also misrank two forms, as r²SCAN puts rutile above anatase, and hcp Co above bcc.", "Tm is calculated as trivalent, with its 4f electrons held in the core, so their moment and levels are left out. Its PAW file is pslibrary's, regenerated with an added f projector that was set by agreement with VASP.", "Tm's empty 4f level may really lie below the conduction band, and narrow the gap.", "r²SCAN+U can choose the wrong magnetic order, or give one to a crystal that really has none."], "caution": "The crystal's structure or ground state is in some doubt; see the notes after the results.", "values": {"band_gap_eV": 1.94, "gap_type": "indirect, but nearly direct", "valence_top_at": "Γ", "conduction_bottom_at": "near k = (0.01, 0, 0.27)", "least_direct_gap_eV": 1.96, "least_direct_gap_at": "near k = (0, 0, 0.17)", "sizes_of_the_largest_moments_within_atomic_spheres_μB": {"Mn": 3.32}}, "measured": ["Measured: ordered moment 3.75 μB (for Mn, at 2 K, by neutron diffraction, on a powder)."], "structure": {"cell": {"a": 5.778, "b": 7.32, "c": 5.205}, "sites": [["Tm", "4c", 0.0856, 0.25, 0.4806], ["Mn", "4a", 0, 0, 0], ["O", "4c", 0.4546, 0.25, 0.6239], ["O", "8d", 0.1713, 0.5581, 0.6978]], "relaxed_in": "r²SCAN+U (U = 1.7 eV on Mn)", "starting_structure": "a calculated one from the Materials Project"}, "ground_state": {"method": "r²SCAN+U", "program": "our DFT code", "energy_above_hull_meV_per_atom": 30, "band_gap_eV": 0.55, "magnetic_order_without_4f_moments": "ferromagnetic"}, "notes_on_the_results": {"notes": ["Both edges belong to the majority spin.", "The remaining notes are on the crystal's structure and ground state.", "The crystal lies 30 meV per atom above another structure of this formula, one from the Materials Project in space group P6_3cm.", "The gap depends on the magnetic order: on the k-points of the final runs in r²SCAN+U, an order with opposed spins at +3.8 meV per Mn has a gap about 0.8 eV wider than the given order's."]}, "run_times": {"this_property": ["Our DFT code, HSE06 single point with band energies (20 atoms, 36 k-points, bands at 7 k-points, spin-polarised): 5.9 min on 16 vCPUs (Intel Xeon)."]}}